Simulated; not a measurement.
{"formula": "SrCaNiF6", "space_group": "P-31c", "property": "effective masses", "method": {"name": "r²SCAN+U without spin–orbit coupling or phonons, as the bare bands' conductivity masses, averaged over each edge's carriers at 300 K", "program": "The DFT code and BoltzTraP2 26.3.1"}, "notes": ["A carrier's mass is the harmonic mean over directions.", "The distance to the next band is the least at one k-point, among the states within 0.1 eV of the edge.", "A density-of-states mass is that of one band with both spins which would hold as many carriers.", "The moments are held in their order, which a real crystal may have lost at 300 K. Another order, even of nearly the same energy, can halve or double a heavy mass.", "Values are capped at 50 mₑ. A heavier mass is only rough, and the interpolation's noise can make it far too light.", "These masses can depend strongly on the U, and with the same U two codes differed by a quarter in one of our tests. Real carriers in such a crystal may hop as small polarons, which are left out.", "Coordinates of k are in the reciprocal axes of the conventional cell.", "The remaining notes are on the crystal's structure and ground state.", "In our tests on five chlorides and bromides, the gap in r²SCAN with a U was up to 1.5 eV too narrow. We have tested no fluoride, whose gap may be several eV too narrow.", "r²SCAN+U can choose the wrong magnetic order, or give one to a crystal that really has none."], "caution": "Some of these results are doubtful; see the notes after them.", "values": {"electron_mass_mₑ": "over 50", "electron_masses_by_direction_mₑ": {"in the ab plane": "over 50", "along c": "over 50"}, "electron_density_of_states_mass_mₑ": 25, "effective_density_of_conduction_states_at_300_K_per_cm3": 3.2e+21, "conduction_bottom_at": "M", "distance_to_the_next_conduction_band_of_its_spin_eV": 0.0, "distance_to_the_conduction_bottom_of_the_other_spin_eV": 0.43, "hole_mass_mₑ": "over 50", "hole_density_of_states_mass_mₑ": 30, "effective_density_of_valence_states_at_300_K_per_cm3": 4.2e+21, "valence_top_at": "near k = (0.48, −0.24, 0.31)", "distance_to_the_next_valence_band_of_its_spin_eV": 0.0, "distance_to_the_valence_top_of_the_other_spin_eV": 0.16}, "structure": {"cell": {"a": 5.57, "c": 10.249}, "sites": [["Sr", "2b", 0, 0, 0], ["Ca", "2c", "1/3", "2/3", 0.25], ["Ni", "2d", "2/3", "1/3", 0.25], ["F", "12i", 0.0311, 0.3689, 0.6397]], "relaxed_in": "r²SCAN+U (U = 2.4 eV on Ni)", "starting_structure": "a calculated one from the Alexandria database"}, "ground_state": {"method": "r²SCAN+U", "program": "dft", "energy_above_hull_meV_per_atom": 71, "magnetic_order": "ferromagnetic", "kind_of_order_is_decided_in_this_method": false}, "notes_on_the_results": {"notes": ["The conduction band comes within 0.02 eV of its bottom at a point near k = (0.54, −0.12, 0.17) too.", "Electrons, whose edge lies at M: 51 mₑ in the ab plane and 50 along c, with a harmonic mean of 51. Their band comes within 0.02 eV of that edge at a point near k = (0.54, −0.12, 0.17), where the gap counts as direct. Their density-of-states mass, that of one band with both spins which would hold as many carriers as all their valleys do, is 25.3 mₑ. At the edge's own wavevector, the next band of its spin lies 0.02 eV higher. Among the states within 0.1 eV of the edge, that vertical distance falls to zero. The other spin's edge lies about 0.43 eV higher.", "The valence band comes within 0.02 eV of its top at a point near k = (0.54, −0.12, 0.17) too.", "Holes, whose edge lies at a point near k = (0.48, −0.24, 0.31): 66 mₑ in all directions. Their band comes within 0.02 eV of that edge at a point near k = (0.54, −0.12, 0.17), where the gap counts as direct. Their density-of-states mass, that of one band with both spins which would hold as many carriers as all their valleys do, is 30.4 mₑ. At the edge's own wavevector, the next band of its spin lies 0.02 eV lower. Among the states within 0.1 eV of the edge, that vertical distance falls to zero. The other spin's edge lies about 0.16 eV lower.", "HSE06 puts the valence top at M, so the holes' masses may differ from these.", "A check of the slopes at some points suggests that the interpolation makes the electrons about 14% too heavy.", "The remaining notes are on the crystal's structure and ground state.", "The magnetic order is undecided, since the lowest states are too close to rank with confidence."], "on_the_method": {"known_error": "We have no test on magnets or on bands as narrow as its electrons' and holes', whose masses depend strongly on the functional and the U, and whose real carriers often hop as small polarons."}}, "run_times": {"this_property": ["r²SCAN+U single point with band energies, 5 runs (18 atoms, 196 k-points, spin-polarised): from 13 s (bands at 1 k-point) to 73 s (bands at 320 k-points) on 16 vCPUs (AMD EPYC), summing to 4.1 min.", "BoltzTraP2, band interpolation and Boltzmann transport (18 atoms, 15 bands, 58 irreducible k-points): 6 s on 4 vCPUs (AMD EPYC).", "Together these used 65 vCPU-minutes."]}}